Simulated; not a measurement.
{"formula": "CaMgGe", "space_group": "Pnma", "property": "lattice thermal conductivity", "of": {"temperature_K": 600}, "method": {"name": "the phonons' Boltzmann equation with three-phonon, four-phonon and isotope scattering, and wave-like tunnelling between branches, on forces from r²SCAN", "program": "The DFT code, phono3py 4.13 and FourPhonon 1.3, with our own scripts for the force constants", "known_error": "In our test of r²SCAN near 300 K on 44 crystals that are bonded in three dimensions, it lay typically 13% above single crystals' measured values and 50% above polycrystals', and one in ten was off by a factor of 2."}, "notes": ["The crystal is taken as perfectly ordered, and any mixing of its elements on one kind of site, as in a solid solution, would usually lower the conductivity, and greatly if their masses differ widely.", "The conductivity is a mean over directions, for the perfect lattice as it is at 0 K, whether or not that survives to this temperature.", "The force constants were fitted to the forces in 118 randomly displaced supercells, without the long-range forces of Born charges, for which the crystal's gap in r²SCAN is too narrow.", "The strongest bonds set the cubic forces' share, which says little of a loosely held atom.", "The carriers' medians are weighted by the heat that each mode carries, and that of the free path needn't be the product of the other two. These medians follow whichever modes still carry the heat, so more scattering can raise them.", "Branches are counted from the lowest at each wavevector.", "The phonons' mesh has 637 wavevectors, and a listed mode's share of the heat is that of all its equivalent wavevectors together. The modes nearest Γ also stand for the longer waves that the mesh misses, so their shares, and those of the lowest frequencies, depend on the mesh.", "Tunnelling between branches is in the conductivity, and is left out of the shares of the heat and of the medians.", "The grains' walls are taken to scatter every phonon. The values by axis within one grain have the bulk crystal's tunnelling.", "Wavevectors q are in the reciprocal axes of the conventional cell."], "caution": "The crystal's structure or ground state is in some doubt; see the notes after the results.", "structure": {"cell": {"a": 7.5, "b": 4.439, "c": 8.33}, "sites": [["Ca", "4c", 0.0197, 0.25, 0.1805], ["Mg", "4c", 0.1428, 0.25, 0.5634], ["Ge", "4c", 0.2691, 0.25, 0.8856]], "relaxed_in": "r²SCAN", "starting_structure": "a calculated one from the Materials Project"}, "values": {"conductivity_W_per_m_K": 2.3, "conductivity_by_axis_W_per_m_K": {"a": 2.3, "b": 2.4, "c": 2.2}, "isotopically_pure_conductivity_W_per_m_K": 2.3, "conductivity_in_100_nm_grains_W_per_m_K": 1.9, "conductivity_by_axis_within_one_100_nm_grain_W_per_m_K": {"a": 1.9, "b": 2.0, "c": 1.9}, "frequency_below_which_heat_is_carried_in_100_nm_grains_cm-1": {"50%": 77, "90%": 140}, "percent_of_heat_by_the_lowest_three_branches_in_100_nm_grains": 66, "lattice_thermal_diffusivity_mm2_per_s": 1.3, "isochoric_heat_capacity_MJ_per_m3_K": 1.76, "heat_carriers": {"median_free_path_nm": 12, "median_speed_km_per_s": 3.0, "median_lifetime_ps": 4.3, "percent_of_heat_capacity_that_carries_half_the_heat": 1.6}, "frequency_below_which_heat_is_carried_cm-1": {"50%": 72, "90%": 130}, "percent_of_heat_by_frequency_cm-1": {"0 to 40": 19, "40 to 60": 21, "60 to 80": 21, "80 to 100": 16, "100 to 120": 10, "120 to 140": 6, "140 to 160": 2, "160 to 180": 2, "over 180": 4}, "percent_of_heat_by_branch": {"1": 22, "2": 22, "3": 27, "4": 5, "5": 4, "6": 3, "7 to 36": 17}, "modes_that_carry_the_most_heat": [{"branch": 3, "at": "q = (1/7, 1/13, 1/7)", "equivalent_wavevectors": 8, "frequency_cm-1": 58, "speed_km_per_s": 5.3, "lifetime_ps": 6.3, "percent_of_heat": 2.3}, {"branch": 3, "at": "q = (0, 1/13, 0)", "equivalent_wavevectors": 2, "frequency_cm-1": 33, "speed_km_per_s": 5.5, "lifetime_ps": 18, "percent_of_heat": 2.2}, {"branch": 3, "at": "q = (1/7, 0, 0)", "equivalent_wavevectors": 2, "frequency_cm-1": 37, "speed_km_per_s": 5.6, "lifetime_ps": 15, "percent_of_heat": 2.1}, {"branch": 3, "at": "q = (1/7, 0, 1/7)", "equivalent_wavevectors": 4, "frequency_cm-1": 46, "speed_km_per_s": 5.2, "lifetime_ps": 9.5, "percent_of_heat": 1.9}, {"branch": 3, "at": "q = (0, 0, 1/7)", "equivalent_wavevectors": 2, "frequency_cm-1": 30, "speed_km_per_s": 5.1, "lifetime_ps": 18, "percent_of_heat": 1.9}, {"branch": 3, "at": "q = (0, 1/13, 1/7)", "equivalent_wavevectors": 4, "frequency_cm-1": 47, "speed_km_per_s": 5.7, "lifetime_ps": 8.2, "percent_of_heat": 1.8}, {"branch": 3, "at": "q = (1/7, 1/13, 0)", "equivalent_wavevectors": 4, "frequency_cm-1": 48, "speed_km_per_s": 5.4, "lifetime_ps": 8.1, "percent_of_heat": 1.7}, {"branch": 2, "at": "q = (1/7, 1/13, 0)", "equivalent_wavevectors": 4, "frequency_cm-1": 31, "speed_km_per_s": 3.5, "lifetime_ps": 16, "percent_of_heat": 1.4}], "heat_capacity_weighted_anharmonic_linewidth_percent_of_frequency": 2.6, "cubic_forces_at_classical_thermal_displacements_percent_of_harmonic": 25, "four_phonon_percent_of_heat_carrying_phonons_scattering": 11, "tunnelling_percent_of_conductivity": 10}, "ground_state": {"method": "r²SCAN", "program": "dft", "energy_above_hull_meV_per_atom": 0, "magnetic_order": "none"}, "notes_on_the_results": {"notes": ["The conductivity would be 13% higher without four-phonon scattering, and 1% higher in the relaxation-time approximation.", "Our own correction for the longest sound waves, which phono3py's mesh samples poorly, gives 9% of the conductivity.", "Tunnelling isn't calculated again for the mean values without four-phonon scattering, with one isotope of each element and in grains, but is held at 0.24 W/(m K).", "By the fitted force constants, the lowest optical mode at Γ is 96 cm⁻¹, moving the atoms mostly along c, with 80% of its kinetic energy on Ge and 13% on Ca; and the lowest mode of the waves that double the cell, at q = (0, 0, 1/2), is 64 cm⁻¹, moving the atoms mostly along a, with 56% of its kinetic energy on Ge, 28% on Ca and 15% on Mg.", "A separate calculation of its harmonic spectrum, by frozen waves, found no imaginary mode at its own wavevectors.", "The remaining notes are on the crystal's structure and ground state.", "Learned potentials relaxed some other structures of this formula and put them higher, and DFT didn't calculate them, so one may still be lower.", "In r²SCAN, a gap as narrow as this crystal's is often half the real one, or less."]}, "run_times": {"this_property": ["Drawing of randomly displaced supercells: 2 s on 4 vCPUs (AMD EPYC).", "r²SCAN single point, 122 runs: from 19 s (36 atoms, 3×3×3 k-mesh) to 80 s (60 atoms, 18 k-points) on 16 vCPUs (AMD EPYC), summing to 78 min.", "phono3py and FourPhonon, phonon Boltzmann transport with three-phonon scattering and randomly sampled four-phonon processes, after a fit of force constants to given forces (12 atoms, 637 three-phonon q-points): 4.6 min on 16 vCPUs (AMD EPYC).", "Together these used 22 vCPU-hours."]}}